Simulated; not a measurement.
{"series": "cyclo[C(CHC)CHCHCHCH]* + O* → cyclo[C(CHC)CCHCHCH]* + OH*, on the clean faces of conductors", "what_changes": "the face", "about": "These values are gathered from the members' own records, and the series may have further members that aren't given here. A pair of members is compared in the methods that have both. The methods disagree on it if two put it in opposite orders, each by more than any stated margin, and it's otherwise too close to tell if one is within that margin. Signs are counted likewise. A percentage is null where the mean size is within the margin. Agreement between methods doesn't show that they're right.", "quantities": [{"quantity": "the reaction's energy, in eV", "methods_and_checks": ["Plane-wave PAW DFT. rev-vdW-DF2 made the structures and vibrations, from starts that learned potentials proposed, and r²SCAN+rVV10, optB88-vdW and RPBE are single points on those structures. optB88-vdW is close kin to rev-vdW-DF2, so their agreement shows little, and RPBE has no dispersion, so it binds large fragments too weakly. A star marks what is adsorbed. Each fragment is alone in its cell on a clean face, where a film that grows is crowded and rough. Energies are electronic, with no zero-point energy unless they say so. Against 9 binding energies of H, O and small molecules on Ru, Rh and Ir, derived from measurements, the mean absolute error was 0.33 eV (29% of the mean size) in rev-vdW-DF2, 0.49 (43%) in r²SCAN+rVV10, 0.33 (29%) in optB88-vdW and 0.29 (25%) in RPBE. In rev-vdW-DF2, all of them were too strong. RPBE's error is mostly that of NH₃ and two alkanes, which it binds too weakly or not at all. In rev-vdW-DF2, 7 differences between them of over 0.2 eV (0.61 on average) were 25% off, and 100% had the right sign. So rev-vdW-DF2 missed our pass mark (0.2 eV and 25%, with differences under 50% off and 85% right in sign). Trends between faces are barely tested. No measured case had a halogen, a precursor or a large ligand, or was on Mo or a compound."], "members": [{"member": "Ir(111)", "rev-vdW-DF2": 0.78, "r²SCAN+rVV10": 0.78, "optB88-vdW": 0.86, "RPBE": 0.78}, {"member": "Ru(0001)", "rev-vdW-DF2": 1.3, "r²SCAN+rVV10": 1.39, "optB88-vdW": 1.37, "RPBE": 1.3}], "agreement": {"margin": 0.05, "all methods but RPBE": {"on_each_member's_sign": {"agree": 2, "disagree": 0}, "on_each_pair's_order": {"agree": 1, "disagree": 0}}, "all methods": {"on_each_member's_sign": {"agree": 2, "disagree": 0}, "on_each_pair's_order": {"agree": 1, "disagree": 0}}, "r²SCAN+rVV10 against rev-vdW-DF2": {"on_each_member's_sign": {"agree": 2, "disagree": 0}, "on_each_pair's_order": {"agree": 1, "disagree": 0}, "mean_difference": 0.045, "mean_absolute_difference_as_percent_of_the_mean_size": 4.3, "mean_absolute_difference_in_changes_between_members_as_percent_of_their_mean_size": 17.3}, "optB88-vdW against rev-vdW-DF2": {"on_each_member's_sign": {"agree": 2, "disagree": 0}, "on_each_pair's_order": {"agree": 1, "disagree": 0}, "mean_difference": 0.075, "mean_absolute_difference_as_percent_of_the_mean_size": 7.2, "mean_absolute_difference_in_changes_between_members_as_percent_of_their_mean_size": 1.9}, "RPBE against rev-vdW-DF2": {"on_each_member's_sign": {"agree": 2, "disagree": 0}, "on_each_pair's_order": {"agree": 1, "disagree": 0}, "mean_difference": 0.0, "mean_absolute_difference_as_percent_of_the_mean_size": 0.0, "mean_absolute_difference_in_changes_between_members_as_percent_of_their_mean_size": 0.0}}}, {"quantity": "the barrier, as the rise from the reactants to the highest of them, the top and the products, in eV", "methods_and_checks": ["Plane-wave PAW DFT. rev-vdW-DF2 made the structures and vibrations, from starts that learned potentials proposed, and r²SCAN+rVV10, optB88-vdW and RPBE are single points on those structures. optB88-vdW is close kin to rev-vdW-DF2, so their agreement shows little, and RPBE has no dispersion, so it binds large fragments too weakly. A star marks what is adsorbed. Each fragment is alone in its cell on a clean face, where a film that grows is crowded and rough. Energies are electronic, with no zero-point energy unless they say so. Against 15 barriers of small molecules on Ru, Rh, Ir and NiAl, derived from measurements (three are those of functionals that match molecular beams, one of them RPBE), the mean absolute error was 0.41 eV (46% of the mean size) in rev-vdW-DF2, 0.50 (55%) in r²SCAN+rVV10, 0.35 (39%) in optB88-vdW and 0.16 (18%) in RPBE. On average rev-vdW-DF2 put the 7 from the gas 0.56 eV (77%) too low, the 5 splittings on the surface 0.29 eV (31%) too low and the 3 recombinations 0.28 eV (22%) too high. In rev-vdW-DF2, 29 differences between them of over 0.2 eV (0.87 on average) were 58% off, and 86% had the right sign. So rev-vdW-DF2 missed our pass mark (0.2 eV and 25%, with differences under 50% off and 85% right in sign). RPBE met it. Trends between faces are barely tested. No measured case had a halogen, a precursor or a large ligand, or was on Mo or a silicide."], "members": [{"member": "Ir(111)", "rev-vdW-DF2": 1.5, "r²SCAN+rVV10": 1.57, "optB88-vdW": 1.52, "RPBE": 1.55}, {"member": "Ru(0001)", "rev-vdW-DF2": 1.87, "r²SCAN+rVV10": 2.0, "optB88-vdW": 1.9, "RPBE": 1.86}], "agreement": {"margin": 0.05, "all methods but RPBE": {"on_each_member's_sign": {"agree": 2, "disagree": 0}, "on_each_pair's_order": {"agree": 1, "disagree": 0}}, "all methods": {"on_each_member's_sign": {"agree": 2, "disagree": 0}, "on_each_pair's_order": {"agree": 1, "disagree": 0}}, "r²SCAN+rVV10 against rev-vdW-DF2": {"on_each_member's_sign": {"agree": 2, "disagree": 0}, "on_each_pair's_order": {"agree": 1, "disagree": 0}, "mean_difference": 0.1, "mean_absolute_difference_as_percent_of_the_mean_size": 5.9, "mean_absolute_difference_in_changes_between_members_as_percent_of_their_mean_size": 16.2}, "optB88-vdW against rev-vdW-DF2": {"on_each_member's_sign": {"agree": 2, "disagree": 0}, "on_each_pair's_order": {"agree": 1, "disagree": 0}, "mean_difference": 0.025, "mean_absolute_difference_as_percent_of_the_mean_size": 1.5, "mean_absolute_difference_in_changes_between_members_as_percent_of_their_mean_size": 2.7}, "RPBE against rev-vdW-DF2": {"on_each_member's_sign": {"agree": 2, "disagree": 0}, "on_each_pair's_order": {"agree": 1, "disagree": 0}, "mean_difference": 0.02, "mean_absolute_difference_as_percent_of_the_mean_size": 1.8, "mean_absolute_difference_in_changes_between_members_as_percent_of_their_mean_size": 16.2}}}]}